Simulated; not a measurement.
{"formula": "ScMgRh4", "space_group": "F-43m", "property": "electric field gradients and quadrupole couplings", "method": {"name": "r²SCAN", "program": "dft", "known_error": "In our tests on 74 crystals, 83 quadrupole couplings of various elements lay typically 10% from the measured ones, and within 25% four times in five, though small ones can be far off."}, "notes": ["The gradients are for atoms at rest. Vzz is the tensor's principal value of largest size."], "values": {"sites": {"Sc": {"Vzz_1e21_V_per_m2": 0.0}, "Mg": {"Vzz_1e21_V_per_m2": 0.0}, "Rh": {"Vzz_1e21_V_per_m2": -1.14, "asymmetry": 0.0, "Vzz_axis": "along ⟨111⟩"}}}, "structure": {"cell": {"a": 7.265}, "sites": [["Sc", "4a", 0, 0, 0], ["Mg", "4c", 0.25, 0.25, 0.25], ["Rh", "16e", 0.6248, 0.6248, 0.6248]], "relaxed_in": "r²SCAN", "starting_structure": "a calculated one from the Alexandria database"}, "ground_state": {"method": "r²SCAN", "program": "dft", "energy_above_hull_meV_per_atom": 68, "magnetic_order": "none"}, "notes_on_the_results": {"notes": ["Among the atoms of Rh, Vzz lies along 4 different directions.", "By Löwdin's projections, Rh's d orbitals hold 8.39 electrons, and dxy + dx²−y² − (dxz + dyz)/2 − dz² is +0.28, with z along the axis of Vzz. These counts move charge from anions to cations, so they compare only between sites with like neighbours, and to about 0.03 electron. A positive imbalance makes Vzz more positive, but uneven p orbitals, which aren't counted, often outweigh it."]}, "run_times": {"this_property": ["r²SCAN single point with electric field gradients, 2 runs (6 atoms): 9 s (2,000 k-points) and 13 s (16×16×16 k-mesh) on 4 vCPUs (AMD EPYC).", "r²SCAN single point (6 atoms, 1,024 k-points): 9 s on 4 vCPUs (AMD EPYC).", "Together these used 2.1 vCPU-minutes."]}}